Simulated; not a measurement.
{"formula": "ZrCoIrZn", "space_group": "F-43m", "property": "Mössbauer parameters", "of": {"nucleus": "193Ir"}, "method": {"name": "r²SCAN", "program": "dft", "known_error": "These runs use the DFT code's usual PAW data, as the ground state did."}, "notes": ["The hyperfine field rests on the calculated magnetic order, leaves out its orbital and dipolar parts, which can be as large, and isn't given as a value. It has hardly been tested at this nucleus, and may be several times off.", "Spin–orbit coupling is left out, which can move the gradients at and beside Ir. In our tests it moved some heavy elements' by next to nothing, and Bi's in Bi₂Se₃ by over half.", "The gradients are those of the magnetic state, whose order, uneven filling of the orbitals or slight distortion can give a site a gradient or an asymmetry that the structure's symmetry forbids.", "The remaining notes are on the crystal's structure and ground state.", "r²SCAN puts the magnetic metals Cr, Fe and Co too low in energy beside many of their compounds, so one that has been made can seem unstable, most of all where that element is among its competing phases.", "r²SCAN can give a metal moments that are too large, or that the real one lacks, and can choose the wrong order."], "caution": "The crystal's structure or ground state is in some doubt; see the notes after the results.", "values": {"sites": {"Ir": {"isomer_shift_mm_per_s": 0.94, "quadrupole_splitting_mm_per_s": -0.25, "Vzz_1e21_V_per_m2": -1.63, "asymmetry": 0, "Vzz_axis": "along ⟨100⟩", "contact_hyperfine_field_T": null}}}, "structure": {"cell": {"a": 6.21}, "sites": [["Zr", "4a", 0, 0, 0], ["Co", "4c", 0.25, 0.25, 0.25], ["Ir", "4d", 0.75, 0.75, 0.75], ["Zn", "4b", 0.5, 0.5, 0.5]], "relaxed_in": "r²SCAN", "starting_structure": "a calculated one from the Open Quantum Materials Database"}, "ground_state": {"method": "r²SCAN", "program": "dft", "energy_above_hull_meV_per_atom": 122, "magnetic_order": "antiferromagnetic"}, "notes_on_the_results": {"notes": ["The parameters are for atoms at rest. Velocities are for the γ ray of 73 keV. The splitting has the sign of eQVzz, for the ground level's tabulated quadrupole moment Q of +751 mb (Stone, IAEA, INDC(NDS)-0833, 2021).", "At Ir, a coarser mesh of k-points changes the quadrupole splitting by 0.05 mm/s.", "At Ir the calculation gives a contact hyperfine field of zero.", "By Löwdin's projections in the DFT code, Ir's d orbitals hold 8.21 electrons, and dxy + dx²−y² − (dxz + dyz)/2 − dz² is +0.01, with z along the axis of Vzz. These counts move charge from anions to cations, so they compare only between sites with like neighbours, and to about 0.03 electron. A positive imbalance makes Vzz more positive, but uneven p orbitals, which aren't counted, often outweigh it.", "The isomer shift is against Ir metal, from the density at the nucleus by a straight line that is fitted to the measured shifts of 7 sites. So few sites make the known error itself unsure, and five of them are complex ions, which we calculated in salts of our own choice.", "The structure's symmetry would allow no gradient at Ir, but the magnetic order, or a distortion too slight to be shown, breaks that symmetry.", "The remaining notes are on the crystal's structure and ground state.", "In its magnetic order, a distortion strains the crystal by up to 1.3%, which is averaged out in the structure that is given."]}, "run_times": {"this_property": ["r²SCAN single point with electric field gradients (16 atoms, 800 k-points, spin-polarised): 76 s on 16 vCPUs (AMD EPYC).", "r²SCAN single point with electric field gradients on a coarser k-mesh as a check (16 atoms, 392 k-points, spin-polarised): 3.4 min on 4 vCPUs (Intel Xeon).", "r²SCAN single point (16 atoms, 1,024 k-points, spin-polarised): 2.4 min on 16 vCPUs (Intel Xeon).", "Together these used 73 vCPU-minutes."]}}